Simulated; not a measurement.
{"formula": "MgPdAu2", "space_group": "P4/mmm", "property": "phonon-limited electrical resistivity", "method": {"name": "Harmonic phonons and their coupling to the electrons by linear response in PBEsol, with spin–orbit coupling, and then the Boltzmann equation, whose result our own script scales to the converged plasma energy", "program": "dft", "known_error": "In our tests on 16 heavy metals it gave 0.6 to 1.3 times the measured resistivities, and typically 0.85 times."}, "notes": ["The mesh of phonons stands for a supercell 12 Å wide. The electrons' smearing of 0.4 eV, with which the phonons were calculated, can hide a weak charge-density wave. For the sums over the Fermi surface, the phonons and their coupling were interpolated onto a much denser mesh.", "The resistivity that is given without an axis is the inverse of the conductivity's mean over directions, the mean free path is a mean too, and the plasma energy a root mean square.", "In our tests on 19 superconductors, which were without spin–orbit coupling, λ in PBEsol missed the value inferred from experiment by a factor of 1.4 on average.", "It's in PBEsol since we don't run r²SCAN's linear response with spin–orbit coupling."], "caution": "Some of these results are doubtful; see the notes after them.", "structure": {"cell": {"a": 4.019, "c": 4.051}, "sites": [["Mg", "1a", 0, 0, 0], ["Pd", "1c", 0.5, 0.5, 0], ["Au", "2e", 0, 0.5, 0.5]], "relaxed_in": "r²SCAN", "starting_structure": "a calculated one from the Alexandria database"}, "values": {"resistivity_300K_microohm_cm": 6.6, "resistivity_by_axis_300K_microohm_cm": {"a": 5.4, "c": 12}, "resistivity_rise_300K_percent_per_K": 0.35, "resistivity_77K_microohm_cm": 1.3, "resistivity_of_8nm_wire_along_best_of_three_axes_300K_microohm_cm": 27, "current_weighted_mean_free_path_300K_nm": 33, "drude_lifetime_300K_fs": 33, "electronic_thermal_conductivity_by_wiedemann_franz_300K_W_per_m_K": 110, "plasma_energy_eV": 4.7, "plasma_energy_by_axis_eV": {"a": 5.1, "c": 3.8}, "root_mean_square_fermi_speed_1e6_m_per_s": 0.84, "states_of_both_spins_at_fermi_level_per_eV_per_atom": 0.2, "electron_phonon_coupling_lambda": 0.13, "transport_electron_phonon_coupling": 0.13, "phonon_energy_below_which_half_of_the_transport_coupling_lies_meV": 11, "phonon_energy_below_which_half_of_the_resistivity_at_77K_lies_meV": 10}, "ground_state": {"method": "r²SCAN", "program": "dft", "energy_above_hull_meV_per_atom": 0, "magnetic_order": "none"}, "notes_on_the_results": {"notes": ["The values aren't for the structure given, but for the one to which it relaxes again in PBEsol without spin–orbit coupling, where its volume is 2.1% smaller.", "In μΩ cm, the resistivity is 1207 times the transport coupling, λ_tr, over the square of the plasma energy in eV, times 0.97 for how fully 300 K excites the phonons, and times 0.96 for the rest: the current favours the states that scatter least, and the bands change within kT of the Fermi level. The rise with temperature and the value at 77 K are by Ziman's formula, which at 77 K lay 10 to 80% above the full Boltzmann equation in our tests.", "The wire is a square one along a, the best of three directions at right angles, whose walls scatter every electron diffusely. Wires in other directions may differ: in our two tests on cubic metals, they gave up to 7% more in NiAl, and about twice as much in ReO₃.", "The mean free path isn't scaled to the converged plasma energy, and its convergence with the mesh for the Fermi surface wasn't checked. With an eighth of the points on the mesh for the Fermi surface, the resistivity comes out 4% lower, and changes by up to 4% along single directions, and the wire's differs by under 1%. The full mesh's density of states is within 3% of the converged one. The phonons' own mesh wasn't refined. The phonons were calculated directly at none of the wavevectors that would double the primitive cell, so an instability there could be missed."]}, "run_times": {"this_property": ["PBEsol single point (4 atoms, 128 k-points): 5 s on 4 vCPUs (Intel Xeon).", "PBEsol relaxation, 2 runs (4 atoms): 10 s (588 k-points, 5 steps) and 34 s (3,168 k-points, 6 steps) on 4 vCPUs (Intel Xeon).", "PBEsol+SOC DFPT electron–phonon coupling with its ground state, Boltzmann resistivity and Eliashberg equations (4 atoms, 9×9×9 k-mesh, 3×3×3 q-mesh, 22×22×22 fine k- and q-mesh): 13 min on 60 vCPUs (Intel Xeon).", "Together these used 13 vCPU-hours."]}}